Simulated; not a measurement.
{"material": "amorphous SiO₂/largely crystalline HfO₂ with an oxide layer of 75% La and 25% Mg", "family": "dipole layers between amorphous silica and largely crystalline hafnia", "design": {"dopant": "La", "codopant": "Mg", "share": 25}, "added_cations_1e14_per_cm2": {"La": 5.44, "Mg": 1.81}, "method": "Learned potentials made this structure. NEP89 quenched the two films, and PET-MAD relaxed them, and then, with every mass set to 25 u, melted the middle of the stack at 5000 K, held it at 3200 K for 4.5 ps, cooled it to 1400 K in 9 ps and then to 100 K, and relaxed it. r²SCAN at 500 eV (PAW, Γ point, dipole correction) then relaxed it for up to 12 steps, towards 0.12 eV/Å. Atoms tagged 0 stayed where the potentials put them, and those tagged 2 moved as one body. The undoped stacks' and crystalline oxides' values were calculated beforehand in the DFT code, with the same PAW files. A threshold shift is the vacuum step of a blank, which is the same stack with a layer of HfO₂, less this stack's.", "check_against_measurements": "This method missed its check: for six elements, differences between mean shifts were 0.32 V off, where 0.25 was allowed and predicting no change gives 0.44. That supports a large change's direction, and not its size. The other quantities are unchecked.", "limits": "There is no silicon channel, gate metal or fixed charge, and the layer was put at the interface by hand. The potentials have no explicit long-range electrostatics. PET-MAD's energies favour large dipoles more than r²SCAN's do, so it probably exaggerates differences between layers. The slab's free faces can set its gap. The melt's height is fixed by an assumed volume for each oxide, which the added thickness mostly repeats.", "note": "This is one small glass. Its step scatters from glass to glass by 0.6 to 1.2 V, depending on the layer, so only the mean of many is a prediction. A state's shares are as the DFT code divides it among the atoms, and another division would give other shares.", "zero_of_the_shifts": "The blank only adds HfO₂ to HfO₂, which should shift nothing, yet its vacuum step lies 0.26 ± 0.05 V from that of the stack with no layer, for an unknown cause. So the zero of these shifts is unsure by about that much, and those from the blank were mostly more negative than the measured ones.", "threshold_shift_of_all_cells_V": {"mean": -0.544, "standard_error": 0.069, "cells": 126, "mean_from_the_stack_with_no_layer": -0.279}, "r2SCAN": {"vacuum_step_hafnia_less_silica_eV": -0.021, "slab_gap_eV": 4.05, "highest_filled_state_shares": {"O": 0.94, "Si": 0.0, "Hf": 0.05, "La": 0.0, "Mg": 0.0}, "lowest_empty_state_shares": {"O": 0.56, "Si": 0.12, "Hf": 0.01, "La": 0.29, "Mg": 0.01}, "threshold_shift_V": -1.755, "largest_force_left_eV_per_angstrom": 0.079, "dopants": {"La": {"effective_coordination_number": 5.47, "oxygen_bond_angstrom": 2.429, "share_of_its_oxygens_on_Si": 0.53, "share_of_its_oxygens_on_Hf": 0.6}, "Mg": {"effective_coordination_number": 4.0, "oxygen_bond_angstrom": 2.005, "share_of_its_oxygens_on_Si": 0.57, "share_of_its_oxygens_on_Hf": 0.43}}, "Si_O_Si_bridges": 39, "oxygens_on_one_Si": 18, "O_O_bonds": 0}, "structure_from_the_learned_potentials": {"cell_angstrom": [10.5, 10.5, 30.0], "elements": "O O Si O Si Si Si O O O O Si O O O O O O O Si O Si O Si O Si Si O O Si O Si O O O O O Si O O Si O Si Si O O Si O O O O Si Si O O O Si O Si O O O O O O O O Si O Si Si O O O O O Hf O O Hf Hf Hf O O Hf O O O O O Hf O O Hf Hf Hf Hf O O O O O Hf O Hf O O O Hf O O O O O O O Hf Hf Hf Hf Hf O Hf Hf O O O O O O Hf O O Hf O O O Hf O O Hf O O O La La Mg O O La La O O O Mg La O O O O O La O", "tags": "1010111001001001011010101001001001000011101110100000010011100111011000101121211111112112222112121211112112212112222211111121211111112111122111111111111111111111111", "positions_angstrom": [[3.77, 4.035, 12.744], [4.858, 1.587, 7.945], [4.919, 6.81, 9.849], [4.294, 5.002, 7.023], [0.599, 3.719, 12.234], [3.264, 2.593, 13.35], [5.279, 6.887, 15.728], [9.667, 4.363, 6.428], [8.791, 8.791, 8.571], [1.707, 2.496, 12.586], [9.619, 6.216, 8.091], [8.195, 3.984, 7.049], [4.093, 5.808, 10.82], [8.882, 0.385, 5.477], [7.023, 5.058, 6.692], [10.266, 3.296, 10.818], [2.601, 3.229, 6.212], [3.313, 1.231, 10.249], [7.81, 2.465, 10.865], [2.325, 1.642, 6.313], [1.304, 9.936, 12.633], [7.65, 1.052, 6.322], [5.78, 9.235, 13.068], [9.894, 7.629, 8.828], [7.194, 10.237, 11.141], [5.708, 5.776, 7.28], [1.197, 8.036, 6.552], [8.475, 8.876, 14.941], [0.794, 8.129, 8.149], [0.125, 5.529, 6.997], [4.354, 8.129, 15.176], [8.999, 10.402, 8.577], [2.305, 1.253, 7.916], [5.015, 5.497, 15.049], [0.942, 1.291, 5.57], [7.701, 0.554, 7.874], [5.988, 5.991, 8.868], [3.509, 1.893, 8.823], [5.568, 8.051, 10.685], [7.743, 7.666, 11.951], [3.135, 5.4, 12.093], [0.524, 9.231, 5.699], [7.897, 2.073, 16.572], [6.569, 8.821, 11.746], [1.334, 7.936, 15.236], [8.339, 3.732, 8.645], [7.566, 8.683, 16.3], [3.242, 3.494, 8.832], [4.696, 9.592, 7.389], [5.389, 7.23, 6.619], [7.774, 2.646, 6.27], [4.857, 0.524, 6.687], [4.173, 8.086, 7.296], [8.495, 5.213, 10.942], [3.883, 7.493, 8.79], [3.593, 0.827, 5.704], [8.709, 3.72, 10.276], [6.342, 9.663, 16.666], [9.006, 6.678, 11.556], [1.544, 5.079, 7.657], [6.196, 0.616, 5.789], [9.294, 0.881, 12.463], [4.066, 1.225, 13.084], [9.94, 7.387, 10.42], [0.556, 6.672, 5.931], [9.347, 0.525, 10.005], [1.55, 4.965, 11.775], [10.387, 0.167, 6.057], [2.803, 8.039, 6.436], [2.924, 4.26, 7.427], [8.29, 0.935, 11.243], [10.269, 0.291, 7.667], [5.062, 2.736, 20.984], [8.526, 0.934, 21.732], [6.152, 4.452, 22.7], [1.963, 6.598, 17.62], [1.877, 6.198, 23.677], [6.195, 4.557, 18.345], [0.974, 4.583, 19.84], [2.068, 6.226, 19.7], [2.216, 1.52, 16.463], [2.842, 8.448, 16.632], [3.424, 9.59, 18.182], [9.957, 9.733, 19.637], [9.562, 0.949, 23.454], [7.421, 2.575, 19.97], [2.554, 0.98, 20.162], [6.15, 0.951, 22.707], [8.348, 2.699, 23.801], [3.206, 7.95, 23.638], [7.04, 6.204, 22.082], [4.079, 7.695, 19.758], [2.872, 6.747, 12.939], [1.877, 9.695, 23.68], [4.136, 7.98, 21.836], [7.04, 2.7, 22.082], [5.433, 2.726, 18.774], [8.346, 6.193, 23.797], [8.537, 7.974, 21.651], [1.23, 1.022, 18.074], [1.644, 4.927, 14.993], [2.738, 6.172, 21.78], [9.564, 4.45, 23.442], [5.489, 0.815, 18.996], [5.298, 9.421, 18.976], [3.202, 0.947, 23.628], [0.125, 2.691, 22.738], [9.879, 6.63, 18.809], [7.04, 9.701, 22.085], [8.534, 4.408, 21.704], [5.191, 6.151, 21.258], [8.345, 9.695, 23.807], [0.124, 6.197, 22.741], [0.124, 9.695, 22.75], [6.149, 7.951, 22.708], [0.837, 4.444, 24.514], [4.118, 4.428, 21.816], [3.914, 0.963, 21.713], [5.503, 6.21, 19.152], [1.637, 2.686, 19.286], [0.025, 3.885, 15.561], [1.019, 9.05, 17.463], [9.562, 7.95, 23.45], [8.511, 8.037, 19.52], [3.204, 4.451, 23.626], [6.589, 7.88, 18.643], [6.273, 2.295, 16.823], [2.775, 9.647, 21.878], [8.462, 1.049, 17.689], [4.59, 6.858, 17.247], [0.061, 7.302, 17.019], [5.092, 9.705, 21.09], [0.836, 0.95, 24.523], [8.777, 0.902, 19.628], [10.229, 2.295, 19.752], [6.896, 7.214, 15.769], [3.548, 2.571, 17.876], [1.876, 2.696, 23.675], [0.836, 7.944, 24.522], [7.478, 6.2, 20.097], [1.504, 9.809, 19.345], [3.738, 4.865, 19.589], [1.436, 8.005, 20.148], [2.701, 2.827, 21.804], [5.618, 0.74, 15.001], [3.347, 9.095, 13.269], [8.522, 6.899, 14.471], [8.747, 8.419, 17.392], [7.91, 1.328, 15.107], [10.095, 10.496, 14.391], [9.014, 4.385, 19.337], [3.339, 2.657, 15.0], [2.96, 10.34, 15.577], [0.596, 1.851, 15.314], [1.082, 6.462, 13.925], [3.34, 4.687, 16.481], [1.242, 3.508, 17.256], [9.756, 5.973, 15.721], [10.142, 3.867, 13.49], [8.795, 3.436, 16.662], [7.403, 9.772, 20.043], [1.206, 0.758, 10.93], [9.776, 6.615, 12.959]]}, "structure_after_r2SCAN": {"cell_angstrom": [10.5, 10.5, 30.0], "elements": "O O Si O Si Si Si O O O O Si O O O O O O O Si O Si O Si O Si Si O O Si O Si O O O O O Si O O Si O Si Si O O Si O O O O Si Si O O O Si O Si O O O O O O O O Si O Si Si O O O O O Hf O O Hf Hf Hf O O Hf O O O O O Hf O O Hf Hf Hf Hf O O O O O Hf O Hf O O O Hf O O O O O O O Hf Hf Hf Hf Hf O Hf Hf O O O O O O Hf O O Hf O O O Hf O O Hf O O O La La Mg O O La La O O O Mg La O O O O O La O", "tags": "1010111001001001011010101001001001000011101110100000010011100111011000101121211111112112222112121211112112212112222211111121211111112111122111111111111111111111111", "positions_angstrom": [[3.811, 4.03, 12.629], [4.858, 1.587, 7.945], [4.932, 6.819, 9.84], [4.294, 5.002, 7.023], [0.64, 3.713, 12.14], [3.312, 2.588, 13.224], [5.334, 6.85, 15.578], [9.667, 4.363, 6.428], [8.791, 8.791, 8.571], [1.752, 2.497, 12.488], [9.619, 6.216, 8.091], [8.195, 3.984, 7.049], [4.118, 5.793, 10.764], [8.882, 0.385, 5.477], [7.023, 5.058, 6.692], [10.3, 3.29, 10.728], [2.601, 3.229, 6.212], [3.326, 1.203, 10.228], [7.838, 2.474, 10.892], [2.325, 1.642, 6.313], [1.351, 9.894, 12.529], [7.65, 1.052, 6.322], [5.858, 9.284, 13.019], [9.894, 7.629, 8.828], [7.233, 10.245, 11.067], [5.708, 5.776, 7.28], [1.197, 8.036, 6.552], [8.502, 8.84, 14.768], [0.794, 8.129, 8.149], [0.125, 5.529, 6.997], [4.394, 8.074, 15.025], [8.999, 10.402, 8.577], [2.305, 1.253, 7.916], [5.095, 5.458, 14.895], [0.942, 1.291, 5.57], [7.701, 0.554, 7.874], [5.988, 5.991, 8.868], [3.509, 1.893, 8.823], [5.548, 8.083, 10.669], [7.755, 7.666, 11.835], [3.149, 5.395, 12.022], [0.524, 9.231, 5.699], [7.979, 2.082, 16.403], [6.61, 8.84, 11.689], [1.345, 7.975, 15.088], [8.339, 3.732, 8.645], [7.609, 8.681, 16.14], [3.242, 3.494, 8.832], [4.696, 9.592, 7.389], [5.389, 7.23, 6.619], [7.774, 2.646, 6.27], [4.857, 0.524, 6.687], [4.173, 8.086, 7.296], [8.515, 5.213, 10.905], [3.883, 7.493, 8.79], [3.593, 0.827, 5.704], [8.73, 3.715, 10.267], [6.397, 9.678, 16.48], [9.022, 6.673, 11.512], [1.544, 5.079, 7.657], [6.196, 0.616, 5.789], [9.364, 0.823, 12.417], [4.135, 1.237, 12.943], [9.988, 7.389, 10.406], [0.556, 6.672, 5.931], [9.36, 0.572, 9.966], [1.579, 4.958, 11.667], [10.387, 0.167, 6.057], [2.803, 8.039, 6.436], [2.924, 4.26, 7.427], [8.33, 0.941, 11.232], [10.269, 0.291, 7.667], [5.141, 2.765, 20.806], [8.607, 0.959, 21.544], [6.235, 4.477, 22.512], [2.037, 6.614, 17.441], [1.96, 6.224, 23.488], [6.292, 4.572, 18.177], [1.059, 4.611, 19.659], [2.156, 6.256, 19.531], [2.31, 1.494, 16.317], [2.902, 8.443, 16.49], [3.504, 9.611, 17.992], [10.027, 9.753, 19.463], [9.645, 0.975, 23.266], [7.492, 2.583, 19.78], [2.626, 1.006, 19.995], [6.233, 0.977, 22.519], [8.431, 2.725, 23.613], [3.29, 7.975, 23.45], [7.123, 6.23, 21.893], [4.146, 7.714, 19.578], [2.88, 6.756, 12.835], [1.96, 9.721, 23.492], [4.218, 8.002, 21.658], [7.124, 2.726, 21.894], [5.514, 2.743, 18.604], [8.429, 6.219, 23.609], [8.62, 8.006, 21.465], [1.309, 1.033, 17.919], [1.71, 4.896, 14.809], [2.818, 6.195, 21.598], [9.647, 4.476, 23.254], [5.539, 0.837, 18.847], [5.376, 9.44, 18.806], [3.286, 0.973, 23.44], [0.209, 2.717, 22.55], [9.951, 6.662, 18.654], [7.124, 9.727, 21.897], [8.611, 4.428, 21.517], [5.272, 6.178, 21.083], [8.429, 9.721, 23.619], [0.208, 6.223, 22.553], [0.207, 9.721, 22.562], [6.233, 7.977, 22.52], [0.92, 4.47, 24.326], [4.201, 4.454, 21.639], [3.995, 0.984, 21.528], [5.588, 6.22, 18.976], [1.705, 2.712, 19.128], [0.106, 3.851, 15.426], [1.095, 9.067, 17.313], [9.645, 7.975, 23.262], [8.589, 8.066, 19.342], [3.288, 4.477, 23.438], [6.665, 7.904, 18.449], [6.362, 2.305, 16.669], [2.851, 9.671, 21.693], [8.556, 1.052, 17.504], [4.654, 6.832, 17.093], [0.127, 7.325, 16.873], [5.171, 9.722, 20.918], [0.92, 0.975, 24.335], [8.857, 0.923, 19.447], [10.297, 2.32, 19.572], [6.944, 7.196, 15.653], [3.624, 2.582, 17.705], [1.959, 2.722, 23.486], [0.919, 7.97, 24.334], [7.554, 6.232, 19.916], [1.573, 9.835, 19.191], [3.828, 4.899, 19.397], [1.51, 8.026, 19.971], [2.778, 2.857, 21.619], [5.722, 0.789, 14.82], [3.41, 9.089, 13.149], [8.561, 6.821, 14.423], [8.819, 8.454, 17.212], [7.997, 1.348, 14.94], [10.223, 10.392, 14.343], [9.086, 4.41, 19.14], [3.402, 2.645, 14.869], [2.992, 10.314, 15.389], [0.678, 1.828, 15.175], [1.107, 6.471, 13.834], [3.392, 4.682, 16.346], [1.306, 3.515, 17.105], [9.854, 5.944, 15.616], [10.152, 3.853, 13.368], [8.858, 3.453, 16.506], [7.468, 9.799, 19.855], [1.199, 0.742, 10.868], [9.79, 6.607, 12.905]]}, "run_times": ["melt and quench of 2 cells with the learned potential PET-MAD, 64 runs (163 atoms): 2,056 to 5,463 s each on 4 vCPUs (AMD EPYC, Intel Xeon).", "r²SCAN relaxation, 126 runs (163 atoms): 130 to 1,142 s each on 16 vCPUs (AMD EPYC, Intel Xeon).", "HSE06 single point, 4 runs (163 atoms): 418 to 1,018 s each on 16 vCPUs (AMD EPYC, Intel Xeon)."]}